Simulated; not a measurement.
{"formula": "Zr2GeTe", "space_group": "R3m", "property": "plasma frequency and Fermi velocity", "method": {"name": "r²SCAN", "program": "The DFT code and BoltzTraP2 26.3.1", "known_error": "In our tests on 28 metals, its plasma frequencies missed the measured ones by 13% in the median and were mostly too high, most of all in the magnets Fe and FeSn, at 1.7 and 2.6 times the measured."}, "notes": ["BoltzTraP2 interpolated the bands from 1794 irreducible k-points. The sums over the Fermi surface are at 300 K, without spin–orbit coupling. The plasma frequency is Drude's, unscreened. All electrons are taken to have one mean free path λ, which isn't calculated. Correlations that make electrons heavier are left out."], "caution": "Some of these results are doubtful; see the notes after them.", "values": {"plasma_frequency_eV": 0.96, "rms_fermi_velocity_1e5_m_per_s": 3.03, "resistivity_times_mean_free_path_1e-16_ohm_m2": 173, "lowest_plasma_frequency_eV": 0.74, "highest_plasma_frequency_eV": 1.05, "resistivity_times_mean_free_path_along_best_axis_1e-16_ohm_m2": 144, "resistivity_times_mean_free_path_along_worst_axis_1e-16_ohm_m2": 289}, "structure": {"cell": {"a": 3.899, "c": 20.661}, "sites": [["Zr", "3a", 0, 0, 0], ["Zr", "3a", 0, 0, 0.1923], ["Ge", "3a", 0, 0, 0.5944], ["Te", "3a", 0, 0, 0.7632]], "relaxed_in": "r²SCAN", "starting_structure": "a calculated one from the Alexandria database"}, "ground_state": {"method": "r²SCAN", "program": "dft", "energy_above_hull_meV_per_atom": 24, "magnetic_order": "none"}, "notes_on_the_results": {"notes": ["The plasma frequency is 1.05 eV in the ab plane and 0.74 along c, with a root mean square of 0.96. On their own k-mesh, these sums have 0.087 states per eV and atom at the Fermi level.", "The resistivity times λ is 144 × 10⁻¹⁶ Ω m² in the ab plane and 289 along c, with a harmonic mean of 173.", "In this method it has few carriers, whose number rests on a slight overlap of the bands, so these figures are only rough."]}, "run_times": {"this_property": ["r²SCAN single point with band energies, 5 runs (4 atoms, 500 k-points): from 12 s (bands at 98 k-points) to 19 s (bands at 320 k-points) on 4 vCPUs (AMD EPYC), summing to 79 s.", "r²SCAN single point with band energies, 2 runs (4 atoms, 500 k-points): 17 s (bands at 1,794 k-points) and 22 s (bands at 663 k-points) on 16 vCPUs (AMD EPYC).", "BoltzTraP2, band interpolation and Boltzmann transport, 4 runs (4 atoms, 3 bands): from 4 s (98 irreducible k-points) to 25 s (1,794 irreducible k-points) on 4 vCPUs (AMD EPYC), summing to 41 s.", "Together these used 18 vCPU-minutes."]}}